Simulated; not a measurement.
{"material": "amorphous Ho₀.₉Hf₀.₁O₁.₅₅ on GaN", "family": "amorphous insulators on GaN and silicon carbide", "design": {"channel": "GaN", "host": "Ho", "guest": "Hf", "share": 0.1, "nitrogen": 0}, "what": "one cell of amorphous Ho₀.₉Hf₀.₁O₁.₅₅", "formula": "Hf4Ho34O59", "method": "Quenched from the melt with the learned potential PET-MAD, which also gave the vibrations, and relaxed with its cell in r²SCAN (our DFT code). The gap with vibrations is from one snapshot, so its difference from the gap at rest is noisy. A gap is at Γ. It passes over one filled level for every 20 anions, and up to as many empty ones that are spread over fewer than ten atoms. The optical permittivity is from r²SCAN in VASP.", "check_against_measurements": {"summary": "Barriers for holes were compared with 18 photoemission values from three groups, mostly of simple oxides on GaN. A change of insulator within one group's values was 0.63 eV off, against 1.03 eV for predicting no change, but among the metal oxides alone it was hardly better than predicting no change. Barriers for electrons failed the same check (1.6 eV off, no better than no change), and oxynitrides, the interface's own dipole and the other properties are unchecked.", "properties": {"barrier for holes": {"bar": "missed, with an error in a change of 0.63 eV, where 0.5 was allowed and predicting no change gives 1.03", "least_change_taken_as_resolved": "0.65 eV"}}, "failed": {"barrier for electrons": "an error in a change of 1.63 eV, against a bar of 0.50 and 1.60 for predicting no change"}}, "known_limit": "Against 12 measured cases on GaN and SiC, ten of this method's conduction edges were within about 0.8 eV, as often high as low. MgO's was about 3 eV too low, and that of an oxide of Al and Ti 1.5 eV too high. So a change in the barrier for electrons between insulators was no better than predicting none. Where our DFT code holds a lanthanide's 4f shell in the core, it uses pslibrary's PAW files with an added f projector. That projector was set by agreement with VASP, so a repeat in VASP isn't wholly independent.", "caveats": ["The learned potential treated Ho as Y. DFT has Ho with its 4f shell in the core, so the edges leave out any 4f levels.", "By our own rule, a cell is partly crystallised if its cations' strongest Bragg peak is over half a perfect crystal's. Glassy ones have 0.15 to 0.4 of it, and some lie between.", "The hybrid's gaps of these glasses can miss those of real films by about 2 eV either way. Silica's is 9.9 eV against a measured 8.9 (Afanas'ev and Stesmans, 2000), and MgO's barriers on GaN are 2.3 eV for holes and 0.1 for electrons, against a measured 1.2 and 2.8 (Supardan and colleagues, 2019)."], "quench_ps": 14.1, "partly_crystallised": true, "density_g_cm3": 8.37, "optical_permittivity_zz": 3.75, "gap_ev": {"r2scan": 3.954, "hse06": 4.95, "dielectric_dependent_pbe0": 5.837, "dielectric_dependent_pbe0_with_vibrations": 5.659}, "cations": {"Hf": {"anions_around": 6.0, "median_bond_angstrom": 2.074}, "Ho": {"anions_around": 6.088, "median_bond_angstrom": 2.258}}, "largest_force_left_ev_angstrom": 0.06, "structure_from_learned_potential": {"lattice_angstrom": [[11.38, 0.0, 0.0], [0.0, 11.38, 0.0], [0.0, 0.0, 11.38]], "sites_fractional": [["O", 0.1579, 0.2337, 0.938], ["Ho", 0.6704, 0.0753, 0.1839], ["Hf", 0.4777, 0.1102, 0.7746], ["Hf", 0.249, 0.3849, 0.3693], ["O", 0.6898, 0.2291, 0.5367], ["O", 0.32, 0.0268, 0.7468], ["O", 0.9816, 0.9207, 0.1391], ["Ho", 0.9929, 0.2975, 0.849], ["O", 0.3601, 0.6792, 0.6098], ["Ho", 0.8762, 0.6113, 0.6354], ["O", 0.0246, 0.5577, 0.5234], ["Ho", 0.0321, 0.3706, 0.5664], ["Ho", 0.3339, 0.1013, 0.3363], ["O", 0.8015, 0.2038, 0.2593], ["O", 0.3363, 0.7549, 0.2661], ["O", 0.696, 0.9224, 0.2959], ["O", 0.8847, 0.1981, 0.978], ["Ho", 0.8728, 0.34, 0.1166], ["O", 0.5145, 0.7827, 0.7738], ["O", 0.2684, 0.4727, 0.9974], ["O", 0.5093, 0.8008, 0.4723], ["Hf", 0.5871, 0.8433, 0.9251], ["O", 0.2978, 0.0026, 0.4975], ["Ho", 0.0566, 0.0708, 0.0275], ["O", 0.2497, 0.4949, 0.4966], ["Ho", 0.1732, 0.8471, 0.1769], ["Ho", 0.1783, 0.6288, 0.6313], ["O", 0.9177, 0.4314, 0.725], ["O", 0.7149, 0.7159, 0.9533], ["Ho", 0.2828, 0.3464, 0.8262], ["O", 0.5011, 0.0047, 0.9234], ["O", 0.6409, 0.1998, 0.8146], ["O", 0.4172, 0.2367, 0.9095], ["O", 0.0355, 0.2174, 0.1553], ["Ho", 0.4872, 0.3573, 0.2196], ["Ho", 0.9798, 0.5882, 0.3278], ["Ho", 0.8629, 0.8282, 0.0105], ["O", 0.1716, 0.8215, 0.6201], ["O", 0.724, 0.962, 0.0374], ["Ho", 0.6651, 0.8549, 0.6351], ["O", 0.1333, 0.2907, 0.7052], ["O", 0.8535, 0.6986, 0.1649], ["O", 0.689, 0.6611, 0.627], ["Ho", 0.5836, 0.3472, 0.9459], ["Ho", 0.6787, 0.6037, 0.1017], ["Ho", 0.394, 0.6345, 0.4204], ["Ho", 0.87, 0.8436, 0.3034], ["O", 0.3939, 0.2466, 0.6714], ["O", 0.217, 0.5225, 0.778], ["Ho", 0.2253, 0.1381, 0.623], ["O", 0.4703, 0.0234, 0.2218], ["O", 0.7402, 0.4328, 0.0218], ["O", 0.8411, 0.687, 0.4279], ["O", 0.0124, 0.688, 0.7688], ["O", 0.2284, 0.9946, 0.059], ["Ho", 0.5237, 0.8334, 0.2747], ["Ho", 0.1691, 0.3479, 0.1007], ["Ho", 0.1178, 0.9134, 0.4575], ["O", 0.8585, 0.8892, 0.6202], ["O", 0.7159, 0.9064, 0.8114], ["O", 0.313, 0.2457, 0.1888], ["O", 0.189, 0.7016, 0.0515], ["O", 0.1059, 0.4336, 0.278], ["Ho", 0.5208, 0.6016, 0.6973], ["Ho", 0.8732, 0.0773, 0.5653], ["Ho", 0.5142, 0.3268, 0.5364], ["Ho", 0.0187, 0.8819, 0.7298], ["O", 0.54, 0.0044, 0.6476], ["O", 0.515, 0.5181, 0.5221], ["O", 0.3531, 0.4952, 0.2704], ["O", 0.5109, 0.7585, 0.069], ["O", 0.9434, 0.9963, 0.4018], ["O", 0.9602, 0.9612, 0.8928], ["O", 0.0581, 0.0379, 0.6104], ["O", 0.5121, 0.4856, 0.0724], ["O", 0.7906, 0.4476, 0.5315], ["Ho", 0.7471, 0.3316, 0.6938], ["Ho", 0.0241, 0.1525, 0.3263], ["Hf", 0.7754, 0.3193, 0.3954], ["Ho", 0.366, 0.6189, 0.1087], ["O", 0.9259, 0.2447, 0.4707], ["O", 0.8721, 0.1829, 0.7299], ["O", 0.5688, 0.2236, 0.1044], ["O", 0.5846, 0.43, 0.7591], ["O", 0.5784, 0.6417, 0.2799], ["O", 0.0129, 0.4325, 0.0006], ["Ho", 0.6797, 0.5811, 0.4292], ["Ho", 0.3793, 0.8766, 0.6259], ["O", 0.4, 0.2778, 0.3976], ["Ho", 0.1128, 0.5832, 0.9259], ["O", 0.1673, 0.0177, 0.3005], ["Ho", 0.3863, 0.1024, 0.0493], ["Ho", 0.779, 0.0757, 0.8732], ["O", 0.8411, 0.451, 0.2878], ["O", 0.0667, 0.7687, 0.3336], ["O", 0.6153, 0.3814, 0.3596], ["O", 0.1659, 0.241, 0.4451]]}, "structure_after_r2scan": {"lattice_angstrom": [[11.381, 0.028, -0.03], [0.028, 11.09, -0.066], [-0.03, -0.066, 11.42]], "sites_fractional": [["O", 0.1577, 0.2341, 0.9375], ["Ho", 0.6707, 0.076, 0.1823], ["Hf", 0.4778, 0.1111, 0.7759], ["Hf", 0.2456, 0.3843, 0.3659], ["O", 0.6906, 0.2269, 0.5384], ["O", 0.3198, 0.0272, 0.7443], ["O", 0.9809, 0.9235, 0.1417], ["Ho", 0.9931, 0.3003, 0.8483], ["O", 0.3604, 0.6795, 0.6062], ["Ho", 0.877, 0.6156, 0.6327], ["O", 0.0236, 0.5556, 0.5225], ["Ho", 0.0286, 0.3671, 0.5682], ["Ho", 0.3306, 0.0976, 0.3309], ["O", 0.8071, 0.2014, 0.256], ["O", 0.3362, 0.7582, 0.2662], ["O", 0.6957, 0.9219, 0.2932], ["O", 0.8891, 0.2007, 0.9773], ["Ho", 0.878, 0.3432, 0.1173], ["O", 0.5155, 0.7818, 0.7735], ["O", 0.2688, 0.4741, 0.9947], ["O", 0.512, 0.7961, 0.47], ["Hf", 0.5882, 0.8411, 0.9263], ["O", 0.2984, 0.002, 0.4942], ["Ho", 0.0587, 0.0709, 0.0277], ["O", 0.2499, 0.4992, 0.4914], ["Ho", 0.171, 0.8466, 0.1809], ["Ho", 0.1799, 0.6278, 0.6297], ["O", 0.9166, 0.4335, 0.7232], ["O", 0.7161, 0.7129, 0.9571], ["Ho", 0.2824, 0.3468, 0.8279], ["O", 0.4995, 0.0043, 0.9238], ["O", 0.6426, 0.1992, 0.8158], ["O", 0.4175, 0.2383, 0.9102], ["O", 0.0382, 0.2182, 0.1546], ["Ho", 0.4854, 0.3575, 0.219], ["Ho", 0.979, 0.5871, 0.3325], ["Ho", 0.8632, 0.8272, 0.013], ["O", 0.1723, 0.8225, 0.6197], ["O", 0.7256, 0.9638, 0.0366], ["Ho", 0.6657, 0.8543, 0.6401], ["O", 0.1337, 0.2929, 0.7064], ["O", 0.8517, 0.6984, 0.1659], ["O", 0.6873, 0.6587, 0.6273], ["Ho", 0.5839, 0.3482, 0.947], ["Ho", 0.6778, 0.6032, 0.1056], ["Ho", 0.3942, 0.634, 0.4189], ["Ho", 0.8688, 0.8428, 0.3032], ["O", 0.3936, 0.2492, 0.6713], ["O", 0.2262, 0.5283, 0.7777], ["Ho", 0.228, 0.14, 0.6198], ["O", 0.4723, 0.0247, 0.2219], ["O", 0.7393, 0.431, 0.0269], ["O", 0.8394, 0.6904, 0.4303], ["O", 0.017, 0.687, 0.7653], ["O", 0.2302, 0.9965, 0.0681], ["Ho", 0.5246, 0.8328, 0.2756], ["Ho", 0.1698, 0.3504, 0.0988], ["Ho", 0.1164, 0.9133, 0.4591], ["O", 0.8603, 0.885, 0.6255], ["O", 0.7157, 0.9047, 0.8139], ["O", 0.3127, 0.2462, 0.1872], ["O", 0.1915, 0.7043, 0.051], ["O", 0.1024, 0.4344, 0.2736], ["Ho", 0.5186, 0.5994, 0.6942], ["Ho", 0.8734, 0.0758, 0.5666], ["Ho", 0.5136, 0.3209, 0.5328], ["Ho", 0.0206, 0.8831, 0.7305], ["O", 0.5393, 0.0045, 0.6462], ["O", 0.5146, 0.5144, 0.5206], ["O", 0.3499, 0.496, 0.2669], ["O", 0.5137, 0.7578, 0.0728], ["O", 0.9422, 0.994, 0.4052], ["O", 0.9609, 0.9585, 0.8951], ["O", 0.0579, 0.0404, 0.611], ["O", 0.5108, 0.4852, 0.0732], ["O", 0.7905, 0.4487, 0.5305], ["Ho", 0.7454, 0.3336, 0.6939], ["Ho", 0.0194, 0.1509, 0.3238], ["Hf", 0.7743, 0.3185, 0.3943], ["Ho", 0.3668, 0.6209, 0.11], ["O", 0.9238, 0.242, 0.4703], ["O", 0.8719, 0.1832, 0.7316], ["O", 0.5657, 0.2224, 0.1022], ["O", 0.5856, 0.4306, 0.7619], ["O", 0.5759, 0.6365, 0.2802], ["O", 0.0151, 0.4369, 0.9978], ["Ho", 0.6777, 0.584, 0.4325], ["Ho", 0.3804, 0.8773, 0.6223], ["O", 0.396, 0.2746, 0.3966], ["Ho", 0.1182, 0.5873, 0.9228], ["O", 0.1625, 0.0168, 0.3032], ["Ho", 0.389, 0.1037, 0.0504], ["Ho", 0.7822, 0.0769, 0.8738], ["O", 0.8371, 0.4527, 0.2887], ["O", 0.0654, 0.7672, 0.3337], ["O", 0.612, 0.374, 0.3596], ["O", 0.1603, 0.242, 0.4446]]}, "run_times": ["r²SCAN and HSE06 on the channel's crystal in our DFT code (4 atoms): 11 s on 16 vCPUs (Intel Xeon).", "melt, quench and vibrations of the glass with PET-MAD, 6 runs (97 atoms): 1,953 to 2,037 s each on 4 vCPUs (AMD EPYC).", "r²SCAN relaxation of the glass in our DFT code, 6 runs (97 atoms): 180 to 1,011 s each on 16 vCPUs (Intel Xeon).", "levels of the glass in our DFT code, once with HSE06 and twice with dielectric-dependent PBE0, 6 runs (97 atoms): 402 to 570 s each on 16 vCPUs (Intel Xeon).", "melt and quench of the insulator on the channel with PET-MAD, 10 runs (279 atoms): 588 to 1,548 s each on 16 vCPUs (AMD EPYC, Intel Xeon).", "r²SCAN relaxation of the stack in our DFT code, 10 runs (369 atoms): 468 to 1,016 s each on 16 vCPUs (Intel Xeon)."]}